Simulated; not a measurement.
{"formula": "MgTi2Co2Ir2Al", "space_group": "P-4m2", "property": "orbital make-up of the electronic states", "method": {"name": "r²SCAN, with Löwdin's projections of the states", "program": "our DFT code", "known_error": "In our tests on 61 crystals, our DFT code and VASP agreed within 0.05 eV on a centre and 1 point on a share nine times in ten, but another choice of orbitals often changes a share by 10 to 60% of itself, and typically moves a centre by 0.1 eV, or by 0.3 for an early metal's d and 0.7 for a metal's p."}, "notes": ["Our DFT code projects the states on free atoms' orbitals, made orthogonal by Löwdin's method, and our own script averages over energy, so counts and shares are approximate.", "A shell's centre is the mean energy of the middle 80% of its filled states, over all its element's atoms, and its marks are the means around their 10% and 90% points. Its count includes its share of the bonds, so a formally empty shell has one too.", "Energies are from the Fermi level, and states are counted down to −12 eV, or −17 for Ti 3d and Al 3p. A shell may have gaps between its marks, so its centre is a mean and needn't be a level. Weight in a distant band can pull a mark far out, and the centre too.", "Densities of states are of both spins, and are converged to about 5%, except beside narrow peaks and in dips. Those at the Fermi level are averaged over about 0.1 eV, so beside a steep edge they take in its tail.", "The rest of the states lies in shells that aren't named, such as most elements' outer s, or in no orbital, as between the atoms. Most metals' empty p shells aren't projected on, so their neighbours' counts and shares take in part of that weight.", "These states are calculated without spin–orbit coupling, which would split Ir 5d.", "The remaining notes are on the crystal's structure and ground state.", "r²SCAN puts the magnetic metals Cr, Fe and Co too low in energy beside many of their compounds, so one that has been made can seem unstable, most of all where that element is among its competing phases.", "r²SCAN can give a metal moments that are too large, or that the real one lacks, and can choose the wrong order."], "structure": {"cell": {"a": 4.263, "c": 6.03}, "sites": [["Mg", "1a", 0, 0, 0], ["Ti", "1b", 0.5, 0.5, 0], ["Ti", "1d", 0, 0, 0.5], ["Co", "2g", 0, 0.5, 0.2555], ["Ir", "2g", 0, 0.5, 0.7438], ["Al", "1c", 0.5, 0.5, 0.5]], "relaxed_in": "r²SCAN", "starting_structure": "a calculated one from the Open Quantum Materials Database"}, "values": {"filled_shells": {"Ti 3d": {"electrons_per_atom": 2.9, "centre_eV": -2.5, "lower_mark_eV": -4.9, "upper_mark_eV": -0.6}, "Co 3d": {"electrons_per_atom": 7.9, "centre_eV": -1.91, "lower_mark_eV": -3.7, "upper_mark_eV": -0.9}, "Ir 5d": {"electrons_per_atom": 8.2, "centre_eV": -3.31, "lower_mark_eV": -4.8, "upper_mark_eV": -1.5}, "Al 3p": {"electrons_per_atom": 2.6, "centre_eV": -3.77, "lower_mark_eV": -6.3, "upper_mark_eV": -0.8}}, "states_at_the_fermi_level_per_eV_per_atom": 0.28, "mean_states_per_eV_per_atom_in_ranges_from_the_fermi_level": {"−1.5 to 0 eV": 0.95, "−0.3 to 0 eV": 0.37, "0 to 0.3 eV": 0.24, "0 to 1.5 eV": 0.41}, "shares_at_the_fermi_level_percent": {"Ti 3d": 32, "Co 3d": 24, "Ir 5d": 17, "Al 3p": 7, "the rest": 20}, "states_at_the_fermi_level_per_eV_per_atom_of_its_element": {"Ti 3d": 0.36, "Co 3d": 0.27, "Ir 5d": 0.2, "Al 3p": 0.16}}, "ground_state": {"method": "r²SCAN", "program": "our DFT code", "energy_above_hull_meV_per_atom": 17, "magnetic_order": "antiferromagnetic"}, "notes_on_the_results": {"notes": ["Within 1.5 eV of the Fermi level the density of states, per eV and atom and averaged over about 0.1 eV, is highest (1.65) at −1.30 eV. It stays above half of that from −2.33 to −0.68 eV, which reaches beyond those 1.5 eV. Within 1.5 eV of the Fermi level it is lowest (0.13) at +1.20 eV."]}, "run_times": {"this_property": ["Our DFT code, r²SCAN single point with density of states (16 atoms, 6×6×6 k-mesh, 11×11×11 k-mesh for the density of states, spin-polarised): 3.1 min on 16 vCPUs (AMD EPYC)."]}}